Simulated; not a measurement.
{"formula": "FeSbO2F2", "space_group": "C2/c", "property": "Bader charges", "method": {"name": "r²SCAN+U (U = 2.5 eV on Fe), with Bader's analysis of the density", "program": "our DFT code", "known_error": "In our tests on over 100 crystals, our DFT code's and VASP's mean charges of an element differed by 0.01 e in the median, and by about 0.3 e at most, in perchlorates, where our DFT code's match a calculation with all the electrons."}, "notes": ["A Bader charge is not an oxidation state: in a salt it's usually smaller, and in an alloy it also counts how the atoms share the space.", "Our own script averages the atoms' charges, and gives any maximum of the density on a bond between two like atoms of a non-metal or metalloid to those atoms.", "The values leave out spin–orbit coupling.", "The remaining notes are on the crystal's structure and ground state.", "In our tests on oxides, the gap in r²SCAN with a U missed measured ones by 0.5 eV on average, and was about as often too wide as too narrow.", "r²SCAN+U can choose the wrong magnetic order, or give one to a crystal that really has none."], "structure": {"cell": {"a": 11.917, "b": 4.989, "c": 5.512, "beta": 103.85}, "sites": [["Fe", "4c", 0.25, 0.25, 0], ["Sb", "4e", 0, 0.1836, 0.25], ["O", "8f", 0.0979, 0.0886, 0.9705], ["F", "8f", 0.1975, 0.4507, 0.6809]], "relaxed_in": "r²SCAN+U (U = 2.5 eV on Fe)", "starting_structure": "a measured one from the Crystallography Open Database"}, "values": {"mean_charges_e": {"Fe": 2.08, "Sb": 2.02, "O": -1.28, "F": -0.78}, "mean_basin_volumes_Å3": {"Fe": 7.4, "Sb": 19.2, "O": 13.4, "F": 13.0}}, "ground_state": {"method": "r²SCAN+U", "program": "our DFT code", "energy_above_hull_meV_per_atom": 0, "magnetic_order": "antiferromagnetic"}, "run_times": {"this_property": ["Our DFT code, r²SCAN+U single point with Bader charges (24 atoms, 140 k-points, spin-polarised): 23 s on 16 vCPUs (AMD EPYC)."]}}